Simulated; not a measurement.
{"material": "amorphous LaScO₃ on Si", "family": "amorphous insulators on silicon, germanium and other cubic channels", "design": {"channel": "Si", "host": "La", "guest": "Sc", "share": 0.5, "nitrogen": 0}, "what": "one periodic stack of amorphous LaScO₃ and Si(001), with two interfaces", "formula": "La22Sc22O82Si88", "method": "A stack is periodic, with two abrupt interfaces on Si(001), and has no native oxide, interlayer, hydrogen or fixed charge. The insulator has just enough extra anions to take the electrons of the faces' cut bonds. The insulator was melted and quenched between the faces by the learned potential PET-MAD, with every mass set to 25 u, under restraints that keep the channel whole, its back bonds free of anions, the anions apart and the film unpolarised. Then r²SCAN relaxed it for up to about eight steps at one k-point, with the channel's inner planes held, and lined up the two sides by the potentials at their atoms. The insulator's edges are medians over 6 cells of the glass alone, which PET-MAD quenched and r²SCAN relaxed. They are from PBE0 with 1/ε∞ of exact exchange, in one snapshot of PET-MAD's zero-point and 300 K vibrations. The channel's edges are HSE06's at r²SCAN's lattice, with the valence edge raised as spin–orbit coupling raises r²SCAN's. The code is our DFT code, but for the channel's lattice and spin–orbit shift and the glass's ε∞, which are VASP's.", "check_against_measurements": {"summary": "This method failed its check, against internal photoemission from one group on 12 channels and photoemission from seven groups on silicon. Between channels, a change in the insulator's conduction edge over the channel's valence edge was 0.68 eV off (root mean square), where 0.5 was allowed and predicting no change gives 0.70. A change of insulator was 0.69 eV off for electrons, against 0.64, and 0.87 for holes, against 0.92. Without silica, both were about twice as far off as predicting no change. Against internal photoemission, the conduction edges of insulators other than silica lay 0.5 eV too low on silicon, on average, and 0.5 eV too high on germanium. Barriers for holes were 0.7 eV too high on average, and Al₂O₃'s and HfO₂'s on silicon 0.9 to 2.3 eV too high. Nine of the alloy channels weren't compared, SiGe among them. The channel's gap, which the barrier for electrons subtracts, is unchecked, as are the density, the permittivity and the bonds.", "properties": {}}, "caveats": ["The potential feels no long-range field, and it sets where the ions near the interface end up, and so the interface's dipole. Melting eight pairs again in r²SCAN moved their mean barriers by up to 0.7 eV, and the standard errors leave that out.", "A stack has a gap if r²SCAN gives it over 0.3 eV at its one k-point. The others are averaged in, and the mean is unsound if they are the majority.", "By our own rule, a cell is partly crystallised if its cations' strongest Bragg peak is over half a perfect crystal's. Glassy ones have 0.15 to 0.4 of it, and some lie between.", "The hybrid's gaps of these glasses can miss those of real films by about 2 eV either way. Silica's is 9.9 eV against a measured 8.9 (Afanas'ev and Stesmans, 2000)."], "against_photoemission": "In this design's mean, the insulator's conduction edge over the channel's valence edge is 0.22 eV below one group's measured value, and the barrier for holes is within 0.1 eV of what follows from that group's gap of the insulator.", "this_stack": {"electron_barrier_ev": 1.841, "hole_barrier_ev": 2.5, "r2scan_gap_at_one_k_point_ev": 1.093}, "mean_of_all_stacks": {"electron_barrier_ev": 1.762, "hole_barrier_ev": 2.578, "percent_with_a_gap": 100.0}, "partly_crystallised": false, "strongest_bragg_peak_of_the_cations": 0.227, "mean_atom_of_the_channel_faces": {"bonds_to_insulator_anions": 2.0, "bonds_to_insulator_cations": 0.0, "bonds_along_the_face": 0.0, "share_with_under_four_bonds": 0.0}, "largest_force_left_ev_angstrom": 0.02, "quench_ps": 14.1, "structure_from_learned_potential": {"lattice_angstrom": [[10.88, 0.0, 0.0], [0.0, 10.88, 0.0], [0.0, 0.0, 31.456]], "sites_fractional": [["Si", 0.0204, 0.0031, 0.4359], ["Si", 0.2169, 0.2219, 0.4407], ["Si", 0.9836, 0.4793, 0.4368], ["Si", 0.2753, 0.7601, 0.4317], ["Si", 0.4797, 0.9848, 0.4278], ["Si", 0.76, 0.2905, 0.4347], ["Si", 0.5256, 0.5146, 0.4372], ["Si", 0.7147, 0.741, 0.4325], ["Si", 0.1194, 0.3666, 0.3928], ["Si", 0.3663, 0.1336, 0.3923], ["Si", 0.1268, 0.87, 0.3904], ["Si", 0.377, 0.6131, 0.3904], ["Si", 0.6265, 0.3852, 0.3881], ["Si", 0.8719, 0.1253, 0.3952], ["Si", 0.6183, 0.8745, 0.3846], ["Si", 0.8731, 0.6284, 0.3949], ["Si", 0.9956, 0.2464, 0.3477], ["Si", 0.2502, 0.0007, 0.3469], ["Si", 0.9974, 0.7481, 0.348], ["Si", 0.2454, 0.493, 0.3479], ["Si", 0.4983, 0.2519, 0.3478], ["Si", 0.7519, 0.003, 0.347], ["Si", 0.4945, 0.7431, 0.3447], ["Si", 0.7547, 0.5066, 0.3463], ["Si", 0.125, 0.125, 0.3026], ["Si", 0.375, 0.375, 0.3026], ["Si", 0.125, 0.625, 0.3026], ["Si", 0.375, 0.875, 0.3026], ["Si", 0.625, 0.125, 0.3026], ["Si", 0.875, 0.375, 0.3026], ["Si", 0.625, 0.625, 0.3026], ["Si", 0.875, 0.875, 0.3026], ["Si", 0.0, 0.0, 0.2594], ["Si", 0.25, 0.25, 0.2594], ["Si", 0.0, 0.5, 0.2594], ["Si", 0.25, 0.75, 0.2594], ["Si", 0.5, 0.0, 0.2594], ["Si", 0.75, 0.25, 0.2594], ["Si", 0.5, 0.5, 0.2594], ["Si", 0.75, 0.75, 0.2594], ["Si", 0.125, 0.375, 0.2162], ["Si", 0.375, 0.125, 0.2162], ["Si", 0.125, 0.875, 0.2162], ["Si", 0.375, 0.625, 0.2162], ["Si", 0.625, 0.375, 0.2162], ["Si", 0.875, 0.125, 0.2162], ["Si", 0.625, 0.875, 0.2162], ["Si", 0.875, 0.625, 0.2162], ["Si", 0.0, 0.25, 0.1729], ["Si", 0.25, 0.0, 0.1729], ["Si", 0.0, 0.75, 0.1729], ["Si", 0.25, 0.5, 0.1729], ["Si", 0.5, 0.25, 0.1729], ["Si", 0.75, 0.0, 0.1729], ["Si", 0.5, 0.75, 0.1729], ["Si", 0.75, 0.5, 0.1729], ["Si", 0.125, 0.125, 0.1297], ["Si", 0.375, 0.375, 0.1297], ["Si", 0.125, 0.625, 0.1297], ["Si", 0.375, 0.875, 0.1297], ["Si", 0.625, 0.125, 0.1297], ["Si", 0.875, 0.375, 0.1297], ["Si", 0.625, 0.625, 0.1297], ["Si", 0.875, 0.875, 0.1297], ["Si", 0.004, 0.9962, 0.0861], ["Si", 0.2517, 0.2477, 0.0842], ["Si", 0.9999, 0.4988, 0.0851], ["Si", 0.254, 0.748, 0.0882], ["Si", 0.4975, 0.0026, 0.0865], ["Si", 0.749, 0.253, 0.0878], ["Si", 0.5028, 0.4996, 0.0852], ["Si", 0.753, 0.7476, 0.0846], ["Si", 0.1219, 0.3687, 0.0409], ["Si", 0.3789, 0.1246, 0.0392], ["Si", 0.134, 0.8684, 0.0439], ["Si", 0.3819, 0.633, 0.0433], ["Si", 0.6344, 0.3796, 0.0416], ["Si", 0.8758, 0.1278, 0.0467], ["Si", 0.6236, 0.8772, 0.0446], ["Si", 0.8813, 0.6268, 0.039], ["Si", 0.97, 0.2611, 0.9981], ["Si", 0.2717, 0.9732, 0.9988], ["Si", 0.0363, 0.7261, 0.9972], ["Si", 0.2375, 0.519, 0.0055], ["Si", 0.5359, 0.2288, 0.9999], ["Si", 0.7378, 0.0176, 0.0052], ["Si", 0.4874, 0.7789, 0.9978], ["Si", 0.7779, 0.4845, 0.9946], ["O", 0.2421, 0.964, 0.7105], ["Sc", 0.5683, 0.9686, 0.5944], ["O", 0.509, 0.8489, 0.6391], ["O", 0.3744, 0.3136, 0.8004], ["Sc", 0.6373, 0.6177, 0.563], ["La", 0.3508, 0.4397, 0.6221], ["Sc", 0.34, 0.1048, 0.6726], ["O", 0.6344, 0.9356, 0.8943], ["Sc", 0.6402, 0.9661, 0.7064], ["O", 0.4425, 0.1307, 0.8709], ["O", 0.1223, 0.1066, 0.4513], ["Sc", 0.8927, 0.794, 0.5194], ["O", 0.9896, 0.8724, 0.8], ["Sc", 0.8783, 0.1089, 0.6797], ["O", 0.7391, 0.8225, 0.4747], ["O", 0.268, 0.767, 0.8662], ["Sc", 0.549, 0.7209, 0.7752], ["La", 0.9035, 0.7734, 0.7316], ["La", 0.4774, 0.8021, 0.5069], ["Sc", 0.7317, 0.4486, 0.6362], ["O", 0.2918, 0.0228, 0.8054], ["O", 0.557, 0.7302, 0.9547], ["O", 0.098, 0.2132, 0.8076], ["O", 0.8085, 0.9498, 0.9654], ["O", 0.6747, 0.6248, 0.6252], ["O", 0.1852, 0.5144, 0.5725], ["O", 0.9607, 0.932, 0.4757], ["O", 0.8762, 0.3729, 0.9848], ["Sc", 0.5708, 0.7015, 0.6766], ["La", 0.2729, 0.4924, 0.5084], ["O", 0.925, 0.4962, 0.6154], ["O", 0.7071, 0.0156, 0.6382], ["O", 0.804, 0.2545, 0.6337], ["O", 0.0056, 0.7926, 0.9523], ["O", 0.9582, 0.2236, 0.7225], ["O", 0.169, 0.526, 0.6589], ["O", 0.6401, 0.1354, 0.5582], ["La", 0.7708, 0.2199, 0.7712], ["O", 0.8684, 0.3855, 0.4519], ["O", 0.4097, 0.3133, 0.5602], ["O", 0.7978, 0.6304, 0.5319], ["O", 0.2585, 0.2748, 0.486], ["O", 0.6152, 0.3759, 0.7777], ["O", 0.3092, 0.4658, 0.9644], ["La", 0.9076, 0.4386, 0.5416], ["O", 0.5114, 0.2897, 0.9537], ["Sc", 0.72, 0.8125, 0.9283], ["La", 0.0926, 0.0414, 0.7636], ["La", 0.5053, 0.4995, 0.9337], ["O", 0.736, 0.8024, 0.6879], ["O", 0.96, 0.4127, 0.8855], ["O", 0.741, 0.685, 0.7831], ["O", 0.2157, 0.066, 0.6252], ["O", 0.608, 0.6404, 0.4494], ["Sc", 0.0855, 0.6418, 0.6105], ["O", 0.4394, 0.6352, 0.5598], ["O", 0.6227, 0.3916, 0.8772], ["O", 0.8148, 0.7409, 0.8809], ["Sc", 0.6232, 0.1977, 0.6486], ["Sc", 0.2901, 0.1933, 0.8355], ["O", 0.9916, 0.7448, 0.5691], ["O", 0.2732, 0.7041, 0.4797], ["O", 0.1902, 0.268, 0.8837], ["O", 0.5458, 0.8879, 0.8082], ["La", 0.6241, 0.1684, 0.899], ["O", 0.7038, 0.1574, 0.7045], ["O", 0.8313, 0.9475, 0.5522], ["La", 0.4191, 0.9162, 0.8642], ["Sc", 0.3089, 0.6333, 0.8209], ["La", 0.0815, 0.4376, 0.7862], ["Sc", 0.0081, 0.9861, 0.9504], ["O", 0.4917, 0.4543, 0.4829], ["O", 0.6819, 0.2534, 0.477], ["O", 0.2119, 0.7823, 0.6286], ["O", 0.5176, 0.8303, 0.7239], ["O", 0.9857, 0.9687, 0.7054], ["O", 0.4744, 0.0723, 0.7176], ["Sc", 0.3883, 0.9408, 0.7543], ["Sc", 0.3806, 0.7614, 0.6072], ["O", 0.566, 0.3713, 0.6555], ["O", 0.4638, 0.1141, 0.6234], ["O", 0.4035, 0.6263, 0.6568], ["O", 0.3762, 0.8752, 0.4394], ["O", 0.6389, 0.1195, 0.9844], ["Sc", 0.4973, 0.42, 0.8311], ["La", 0.7594, 0.9121, 0.8256], ["O", 0.9959, 0.7586, 0.66], ["O", 0.4982, 0.6007, 0.8203], ["O", 0.858, 0.4288, 0.7956], ["O", 0.7609, 0.9809, 0.7568], ["La", 0.4371, 0.3864, 0.7307], ["O", 0.7278, 0.5359, 0.9495], ["Sc", 0.1022, 0.9321, 0.6523], ["O", 0.5361, 0.0085, 0.4752], ["La", 0.2332, 0.6717, 0.7085], ["O", 0.0482, 0.5122, 0.4819], ["O", 0.1315, 0.6123, 0.984], ["O", 0.3119, 0.2863, 0.6801], ["La", 0.3128, 0.1179, 0.5651], ["O", 0.1902, 0.0077, 0.958], ["O", 0.368, 0.4878, 0.8755], ["La", 0.998, 0.4182, 0.6795], ["Sc", 0.8376, 0.1209, 0.5853], ["O", 0.0329, 0.5817, 0.7342], ["O", 0.564, 0.5821, 0.7287], ["O", 0.1263, 0.5785, 0.8381], ["La", 0.9867, 0.2019, 0.8734], ["O", 0.6248, 0.8124, 0.5612], ["O", 0.3979, 0.9224, 0.5617], ["O", 0.9897, 0.1799, 0.9552], ["O", 0.278, 0.5197, 0.7604], ["La", 0.0577, 0.7908, 0.8641], ["La", 0.8244, 0.8147, 0.6181], ["La", 0.1708, 0.4618, 0.9041], ["O", 0.7777, 0.1369, 0.8425], ["La", 0.8013, 0.5199, 0.8632], ["O", 0.6768, 0.4263, 0.5669], ["La", 0.7521, 0.0478, 0.4931], ["Sc", 0.7278, 0.5151, 0.7537], ["O", 0.3819, 0.8783, 0.9824], ["Sc", 0.5789, 0.3068, 0.533], ["O", 0.8913, 0.2255, 0.5396], ["O", 0.9573, 0.0314, 0.6262], ["O", 0.3368, 0.7617, 0.7757], ["O", 0.9961, 0.9863, 0.8898], ["O", 0.7975, 0.4737, 0.6972]]}, "structure_after_r2scan": {"lattice_angstrom": [[10.88, 0.0, 0.0], [0.0, 10.88, 0.0], [0.0, 0.0, 31.456]], "sites_fractional": [["Si", 0.0195, 0.009, 0.4344], ["Si", 0.2168, 0.2275, 0.4378], ["Si", 0.9836, 0.4832, 0.4351], ["Si", 0.2744, 0.7645, 0.4294], ["Si", 0.4792, 0.988, 0.4251], ["Si", 0.7604, 0.2939, 0.4333], ["Si", 0.525, 0.5198, 0.4352], ["Si", 0.7148, 0.7448, 0.4309], ["Si", 0.1185, 0.3708, 0.3913], ["Si", 0.3667, 0.1377, 0.3908], ["Si", 0.1244, 0.8734, 0.3896], ["Si", 0.3757, 0.6163, 0.3892], ["Si", 0.6268, 0.3882, 0.3872], ["Si", 0.8708, 0.1285, 0.3946], ["Si", 0.6183, 0.8766, 0.3832], ["Si", 0.8731, 0.6317, 0.3942], ["Si", 0.9958, 0.2474, 0.347], ["Si", 0.2509, 0.0016, 0.3464], ["Si", 0.998, 0.7494, 0.3471], ["Si", 0.2462, 0.4945, 0.3469], ["Si", 0.4999, 0.2536, 0.3469], ["Si", 0.7529, 0.0043, 0.3464], ["Si", 0.4951, 0.7439, 0.3439], ["Si", 0.7561, 0.5081, 0.3456], ["Si", 0.125, 0.125, 0.3026], ["Si", 0.375, 0.375, 0.3026], ["Si", 0.125, 0.625, 0.3026], ["Si", 0.375, 0.875, 0.3026], ["Si", 0.625, 0.125, 0.3026], ["Si", 0.875, 0.375, 0.3026], ["Si", 0.625, 0.625, 0.3026], ["Si", 0.875, 0.875, 0.3026], ["Si", 0.0, 0.0, 0.2594], ["Si", 0.25, 0.25, 0.2594], ["Si", 0.0, 0.5, 0.2594], ["Si", 0.25, 0.75, 0.2594], ["Si", 0.5, 0.0, 0.2594], ["Si", 0.75, 0.25, 0.2594], ["Si", 0.5, 0.5, 0.2594], ["Si", 0.75, 0.75, 0.2594], ["Si", 0.125, 0.375, 0.2162], ["Si", 0.375, 0.125, 0.2162], ["Si", 0.125, 0.875, 0.2162], ["Si", 0.375, 0.625, 0.2162], ["Si", 0.625, 0.375, 0.2162], ["Si", 0.875, 0.125, 0.2162], ["Si", 0.625, 0.875, 0.2162], ["Si", 0.875, 0.625, 0.2162], ["Si", 0.0, 0.25, 0.1729], ["Si", 0.25, 0.0, 0.1729], ["Si", 0.0, 0.75, 0.1729], ["Si", 0.25, 0.5, 0.1729], ["Si", 0.5, 0.25, 0.1729], ["Si", 0.75, 0.0, 0.1729], ["Si", 0.5, 0.75, 0.1729], ["Si", 0.75, 0.5, 0.1729], ["Si", 0.125, 0.125, 0.1297], ["Si", 0.375, 0.375, 0.1297], ["Si", 0.125, 0.625, 0.1297], ["Si", 0.375, 0.875, 0.1297], ["Si", 0.625, 0.125, 0.1297], ["Si", 0.875, 0.375, 0.1297], ["Si", 0.625, 0.625, 0.1297], ["Si", 0.875, 0.875, 0.1297], ["Si", 0.0042, 0.9955, 0.0862], ["Si", 0.2519, 0.2469, 0.0844], ["Si", 0.9997, 0.4978, 0.0851], ["Si", 0.2537, 0.7479, 0.088], ["Si", 0.498, 0.0015, 0.0864], ["Si", 0.7491, 0.2522, 0.0878], ["Si", 0.5031, 0.4985, 0.0853], ["Si", 0.7533, 0.7467, 0.0847], ["Si", 0.1206, 0.3664, 0.0412], ["Si", 0.3775, 0.1222, 0.0392], ["Si", 0.1314, 0.8674, 0.0435], ["Si", 0.3807, 0.6301, 0.0434], ["Si", 0.6326, 0.377, 0.0414], ["Si", 0.8749, 0.125, 0.0469], ["Si", 0.6237, 0.8748, 0.0444], ["Si", 0.8796, 0.6243, 0.0388], ["Si", 0.969, 0.2578, 0.9983], ["Si", 0.2712, 0.9704, 0.9986], ["Si", 0.0337, 0.7238, 0.9968], ["Si", 0.2348, 0.5168, 0.0057], ["Si", 0.5342, 0.2251, 0.0001], ["Si", 0.737, 0.016, 0.0046], ["Si", 0.4859, 0.7756, 0.9981], ["Si", 0.777, 0.48, 0.9947], ["O", 0.2272, 0.9687, 0.7075], ["Sc", 0.56, 0.9759, 0.5929], ["O", 0.4993, 0.8548, 0.6369], ["O", 0.3547, 0.3228, 0.7995], ["Sc", 0.6332, 0.6256, 0.5604], ["La", 0.345, 0.441, 0.6214], ["Sc", 0.3315, 0.1099, 0.6709], ["O", 0.6218, 0.9364, 0.8937], ["Sc", 0.6279, 0.9713, 0.705], ["O", 0.4358, 0.1373, 0.866], ["O", 0.1229, 0.1119, 0.4485], ["Sc", 0.8918, 0.8013, 0.5178], ["O", 0.9722, 0.8715, 0.7988], ["Sc", 0.8666, 0.1129, 0.6789], ["O", 0.7421, 0.8285, 0.4723], ["O", 0.2551, 0.7724, 0.8607], ["Sc", 0.5349, 0.7209, 0.7724], ["La", 0.8906, 0.7731, 0.73], ["La", 0.4727, 0.8104, 0.5053], ["Sc", 0.7238, 0.4567, 0.6337], ["O", 0.2786, 0.0252, 0.8027], ["O", 0.5544, 0.7264, 0.9548], ["O", 0.0822, 0.2131, 0.8068], ["O", 0.8056, 0.9507, 0.9638], ["O", 0.6682, 0.6336, 0.6226], ["O", 0.1799, 0.5213, 0.5709], ["O", 0.9628, 0.9401, 0.4753], ["O", 0.8756, 0.3692, 0.9844], ["Sc", 0.5612, 0.7067, 0.674], ["La", 0.274, 0.4975, 0.5078], ["O", 0.9173, 0.5042, 0.6138], ["O", 0.6985, 0.0228, 0.6365], ["O", 0.7966, 0.2615, 0.633], ["O", 0.0019, 0.7886, 0.9516], ["O", 0.9459, 0.2272, 0.722], ["O", 0.1592, 0.526, 0.6571], ["O", 0.6377, 0.1438, 0.557], ["La", 0.7583, 0.2216, 0.7709], ["O", 0.8692, 0.389, 0.4499], ["O", 0.4043, 0.3231, 0.5576], ["O", 0.7936, 0.6389, 0.5292], ["O", 0.2579, 0.2826, 0.4829], ["O", 0.6014, 0.3754, 0.7758], ["O", 0.3038, 0.4613, 0.9645], ["La", 0.9034, 0.4474, 0.5397], ["O", 0.5056, 0.2834, 0.9537], ["Sc", 0.7112, 0.8162, 0.9281], ["La", 0.077, 0.0415, 0.7628], ["La", 0.5017, 0.4939, 0.9353], ["O", 0.7251, 0.8093, 0.6859], ["O", 0.9553, 0.4097, 0.885], ["O", 0.7241, 0.6892, 0.7808], ["O", 0.2068, 0.0723, 0.6234], ["O", 0.6073, 0.6453, 0.4478], ["Sc", 0.0779, 0.6438, 0.6087], ["O", 0.4359, 0.6435, 0.5559], ["O", 0.6161, 0.3921, 0.8764], ["O", 0.8034, 0.7416, 0.8804], ["Sc", 0.6147, 0.206, 0.6469], ["Sc", 0.2777, 0.1945, 0.833], ["O", 0.9841, 0.7495, 0.5684], ["O", 0.273, 0.7082, 0.4773], ["O", 0.1827, 0.2662, 0.8823], ["O", 0.5271, 0.8829, 0.8075], ["La", 0.615, 0.1666, 0.8974], ["O", 0.6917, 0.1628, 0.7031], ["O", 0.8301, 0.9547, 0.5511], ["La", 0.4039, 0.9207, 0.8634], ["Sc", 0.2909, 0.6373, 0.8147], ["La", 0.0656, 0.4376, 0.7856], ["Sc", 0.0095, 0.9823, 0.9509], ["O", 0.4906, 0.458, 0.4806], ["O", 0.6826, 0.259, 0.4758], ["O", 0.2038, 0.7875, 0.6267], ["O", 0.5058, 0.8325, 0.7218], ["O", 0.9711, 0.9712, 0.7045], ["O", 0.4618, 0.0718, 0.7159], ["Sc", 0.3735, 0.942, 0.7519], ["Sc", 0.3717, 0.7654, 0.6048], ["O", 0.5579, 0.3796, 0.6512], ["O", 0.4557, 0.1221, 0.6214], ["O", 0.395, 0.6315, 0.653], ["O", 0.3741, 0.8804, 0.4366], ["O", 0.6382, 0.1181, 0.9842], ["Sc", 0.4836, 0.4186, 0.8315], ["La", 0.7434, 0.9087, 0.8239], ["O", 0.9925, 0.7615, 0.66], ["O", 0.4737, 0.5927, 0.813], ["O", 0.843, 0.4322, 0.795], ["O", 0.7438, 0.9853, 0.7561], ["La", 0.4213, 0.3983, 0.731], ["O", 0.7257, 0.5292, 0.9494], ["Sc", 0.0951, 0.9378, 0.652], ["O", 0.5355, 0.0134, 0.4723], ["La", 0.2147, 0.6774, 0.7045], ["O", 0.0479, 0.5178, 0.48], ["O", 0.1306, 0.6113, 0.984], ["O", 0.3076, 0.2907, 0.679], ["La", 0.3027, 0.1253, 0.5632], ["O", 0.1927, 0.005, 0.9572], ["O", 0.3677, 0.4872, 0.8777], ["La", 0.9849, 0.4223, 0.6786], ["Sc", 0.8325, 0.1292, 0.5844], ["O", 0.0157, 0.5834, 0.7325], ["O", 0.5524, 0.5846, 0.7255], ["O", 0.1153, 0.5776, 0.8373], ["La", 0.9792, 0.1984, 0.8737], ["O", 0.621, 0.8224, 0.559], ["O", 0.3917, 0.9311, 0.5593], ["O", 0.9895, 0.1756, 0.9556], ["O", 0.2565, 0.5237, 0.7575], ["La", 0.0448, 0.7891, 0.8628], ["La", 0.8188, 0.8223, 0.6169], ["La", 0.1686, 0.4591, 0.9032], ["O", 0.77, 0.1351, 0.8419], ["La", 0.7951, 0.5171, 0.8652], ["O", 0.6737, 0.4351, 0.5643], ["La", 0.7481, 0.0522, 0.493], ["Sc", 0.7141, 0.5163, 0.7526], ["O", 0.381, 0.8747, 0.9824], ["Sc", 0.5754, 0.3141, 0.5311], ["O", 0.892, 0.2349, 0.54], ["O", 0.9489, 0.0363, 0.6259], ["O", 0.3167, 0.764, 0.7697], ["O", 0.9987, 0.9847, 0.8903], ["O", 0.7849, 0.4831, 0.6955]]}, "definitions": "The barrier for holes is the channel's valence edge less the insulator's, and that for electrons is the insulator's conduction edge less the channel's. By our own rule, the glass's valence edge passes over one filled level for every 20 anions, which in oxides usually puts it 0.2 to 0.7 eV under the highest, and with nitrogen can put it further. Its conduction edge passes over up to as many empty levels that are spread over fewer than ten atoms.", "run_times": ["r²SCAN and HSE06 on the channel's crystal in our DFT code (8 atoms): 26 s on 16 vCPUs (Intel Xeon).", "melt, quench and vibrations of the glass with PET-MAD, 6 runs (100 atoms): 2,043 to 2,118 s each on 4 vCPUs (AMD EPYC).", "r²SCAN relaxation of the glass in our DFT code, 6 runs (100 atoms): 109 to 695 s each on 16 vCPUs (AMD EPYC, Intel Xeon).", "levels of the glass in our DFT code, once with HSE06 and twice with dielectric-dependent PBE0, 6 runs (100 atoms): 292 to 590 s each on 16 vCPUs (AMD EPYC, Intel Xeon).", "melt and quench of the insulator on the channel with PET-MAD, 10 runs (214 atoms): 455 to 1,209 s each on 16 vCPUs (AMD EPYC, Intel Xeon).", "r²SCAN relaxation of the stack in our DFT code, 10 runs (214 atoms): 122 to 352 s each on 16 vCPUs (AMD EPYC, Intel Xeon)."]}